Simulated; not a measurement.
{"formula": "La2Pd3Al2", "space_group": "Cmcm", "property": "plasma frequency and Fermi velocity", "method": {"name": "r²SCAN", "program": "The DFT code and BoltzTraP2 26.3.1", "known_error": "In our tests on 28 metals, its plasma frequencies missed the measured ones by 13% in the median and were mostly too high, most of all in the magnets Fe and FeSn, at 1.7 and 2.6 times the measured."}, "notes": ["BoltzTraP2 interpolated the bands from 864 irreducible k-points. The sums over the Fermi surface are at 300 K, without spin–orbit coupling. The plasma frequency is Drude's, unscreened. All electrons are taken to have one mean free path λ, which isn't calculated. Correlations that make electrons heavier are left out."], "values": {"plasma_frequency_eV": 3.0, "rms_fermi_velocity_1e5_m_per_s": 3.78, "resistivity_times_mean_free_path_1e-16_ohm_m2": 22.7, "lowest_plasma_frequency_eV": 2.49, "highest_plasma_frequency_eV": 3.43, "resistivity_times_mean_free_path_along_best_axis_1e-16_ohm_m2": 17.7, "resistivity_times_mean_free_path_along_worst_axis_1e-16_ohm_m2": 31.5}, "structure": {"cell": {"a": 4.21, "b": 19.112, "c": 7.44}, "sites": [["La", "4c", 0, 0.0669, 0.25], ["La", "4c", 0, 0.859, 0.25], ["Pd", "4c", 0, 0.2304, 0.25], ["Pd", "8f", 0, 0.4313, 0.037], ["Al", "8f", 0, 0.2991, 0.5583]], "relaxed_in": "r²SCAN", "starting_structure": "a calculated one from the Alexandria database"}, "ground_state": {"method": "r²SCAN", "program": "dft", "energy_above_hull_meV_per_atom": 3, "magnetic_order": "none"}, "notes_on_the_results": {"notes": ["The plasma frequency is 3.43 eV along a, 3.00 along c and 2.49 along b, with a root mean square of 3.00. On their own k-mesh, these sums have 0.52 states per eV and atom at the Fermi level.", "The resistivity times λ is 17.7 × 10⁻¹⁶ Ω m² along a, 22.7 along c and 31.5 along b, with a harmonic mean of 22.7."]}, "run_times": {"this_property": ["r²SCAN single point with band energies, 7 runs (14 atoms, 144 k-points): from 15 s (bands at 62 k-points) to 60 s (bands at 320 k-points) on 16 vCPUs, summing to 3.9 min.", "BoltzTraP2, band interpolation and Boltzmann transport, 4 runs (14 atoms, 8 bands): from 3 s (62 irreducible k-points) to 6 s (864 irreducible k-points) on 4 vCPUs (AMD EPYC), summing to 17 s.", "Together these used 64 vCPU-minutes."]}}